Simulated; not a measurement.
{"material": "I4₁md NbAs(103) on Pnma Ni₃B(011)", "family": "joints between two conductors", "design": {"substrate": "Ni3B", "film": "NbAs", "fit": 1}, "method": "One abrupt interface between two stoichiometric slabs in vacuum, at 0 K, with the film strained to the substrate. Indices are on the axes of each space group's standard setting. Each crystal was relaxed beforehand in r²SCAN+rVV10 in VASP. The learned potential PET-MAD ranked its faces and endings, and with D3 chose the arrangement, and but for magnetic metals and some other magnets set the film's thinning and inner displacements and each slab's far face, which DFT holds as they are. r²SCAN+rVV10 in our DFT code (PAW, 480 eV, dipole correction) relaxed up to 6 Å on each side of the interface, and the same atoms of each slab alone, for up to three pairs of endings. The values are those of the pair with the highest work of separation less the cost of its two cuts, which is the potential's less what the bare slabs gain in DFT.", "check_against_measurements": {"summary": "The works were compared with published values for 30 pairs. The 6 pairs of solid elements, whose values rest on estimated surface energies, were 0.27 J/m² off (root mean square), but the 24 of a metal on a carbide, nitride or boride, mostly measured as liquid drops and then raised by 28% (the median by which the solid metals' calculated surface energies exceed their liquids' measured surface tensions), were 1.3 J/m² too high on average, and their differences hardly beat predicting none (1.15 against 1.26 J/m²). The work functions of 41 faces, nearly all of elements, were 0.31 eV off, and 0.11 eV too low on average. Works between other compounds, and the distance, are unchecked. About a fifth of the library was added after this comparison: most of its magnets, ordered alloys and semimetals, every crystal of over 24 atoms, and those with Pr, Nd or a noble gas.", "properties": {"work of separation": {"bar": "missed, with an error in a change of 1.18 J/m², against a bar of 0.45 and 1.44 for predicting no change", "least_change_taken_as_resolved": "1.45 J/m²"}, "contact potential": {"bar": "missed, with an error in a change of 0.41 eV, against a bar of 0.30 and 0.82 for predicting no change", "least_change_taken_as_resolved": "0.45 eV"}}}, "warnings": ["Nothing tests how far the two crystals would react in time, or whether this interface could be grown. Other faces, endings or oxygen contents can give very different values."], "substrate": {"formula": "Ni3B", "space_group": "Pnma", "lattice_lengths_A": [5.139, 6.54, 4.328], "face": "(011)", "cells_in_the_ending": 1, "outer_planes_before_relaxing": "Ni₂, Ni₂ at 0.3 Å, B₂ at 0.7 Å, Ni₂ at 1.0 Å", "on_the_relaxed_bare_face": "each element's outermost atom lies at a depth of 0.0 Å for Ni and 0.5 Å for B", "bare_work_function_eV": 4.9}, "film": {"formula": "NbAs", "space_group": "I4_1md", "lattice_lengths_A": [3.454, 3.454, 11.718], "face": "(103)", "cells_in_the_ending": 1, "outer_planes_before_relaxing": "As, NbAs at 0.7 Å, Nb at 1.3 Å, As at 2.6 Å", "on_the_relaxed_bare_face": "each element's outermost atom lies at a depth of 0.0 Å for As and 0.8 Å for Nb", "note": "The lattice lengths are the unstrained crystal's, and the bare levels the strained film's.", "bare_work_function_eV": 4.91}, "fit": "3 cells of NbAs(103) on 2 of Ni₃B(011), with [33-1] along [11-1], in 80.6 Å² and 188 atoms; the film is strained by +0.3% and −0.8% in the plane and +0.4% along its normal", "values": {"work_of_separation_J_per_m2": 3.11, "shortest_distance_across_A": 2.22, "contact_potential_eV": 0.01}, "standard_errors": {"work_of_separation_J_per_m2": 0.09, "contact_potential_eV": 0.15, "shortest_distance_across_A": 0.03}, "definitions": {"work_of_separation_J_per_m2": "The energy to part the interface into two relaxed slabs, with the film still strained.", "shortest_distance_across_A": "The shortest distance between an atom of the substrate and one of the film.", "contact_potential_eV": "The film's work function less the substrate's, on the bare faces that join.", "standard_errors": "Rough allowances for tied endings, a field in a slab, charge in r²SCAN's bands or a semimetal's gap on the k-mesh. They aren't statistical, and leave out the method's own error."}, "search": ["the learned potential PET-MAD, with D3's dispersion, relaxed 48 placings of 3 pairs of endings, and has a work of separation of 3.32 J/m² for this one", "Ni₃B ends, before relaxing and in one cell of its face, in Ni₂, Ni₂ at 0.3 Å, B₂ at 0.7 Å, Ni₂ at 1.0 Å", "NbAs ends, before relaxing and in one cell of its face, in As, NbAs at 0.7 Å, Nb at 1.3 Å, As at 2.6 Å"], "other_endings": ["in the same DFT with Ni₃B ending in Ni, Ni at 0.9 Å, Ni₂ at 1.2 Å, B₂ at 1.6 Å (the cut goes through a plane of Ni₂, and leaves it partly filled, with Ni), which ranks 0.09 J/m² behind: contact potential +0.31 eV and work of separation 3.28 J/m², with a bare work function of 4.59 eV for Ni₃B and As–Ni nearest across (its joined cell's furthest atom, of Ni, moved 0.65 Å)", "in the same DFT with Ni₃B ending in Ni₂, B₂ at 0.3 Å, Ni₂ at 0.7 Å, Ni₂ at 1.4 Å, which ranks 0.43 J/m² behind: contact potential +0.34 eV and work of separation 2.95 J/m², with a bare work function of 4.56 eV for Ni₃B and As–Ni nearest across (its joined cell's furthest atom, of Ni, moved 0.51 Å)", "another pair of endings ties with the first, in this ranking or in the potential's alone, so its values could have come first"], "bonding": "shortest distance across 2.22 Å (As–Ni, the film's atom first); contacts within 1.17 times their covalent radii and 0.7 Å of both atoms' shortest: As–Ni 17.4 per nm² at 2.22–2.61 Å, Nb–Ni 9.9 per nm² at 2.41–3.04 Å, Nb–B 2.5 per nm² at 2.58–2.66 Å", "structure": {"cell_A": [[5.139, 7.842, 0.0], [-5.139, 7.842, 0.0], [0.0, 0.0, 40.32]], "symbols": "Ni Ni Ni Ni B B Ni Ni Ni Ni B B Ni Ni Ni Ni Ni Ni Ni Ni B B Ni Ni Ni Ni B B Ni Ni Ni Ni Ni Ni Ni Ni B B Ni Ni Ni Ni B B Ni Ni Ni Ni Ni Ni Ni Ni B B Ni Ni Ni Ni B B Ni Ni Ni Ni Ni Ni Ni Ni B B Ni Ni Ni Ni B B Ni Ni Ni Ni Ni Ni Ni Ni B B Ni Ni Ni Ni B B Ni Ni Ni Ni Ni Ni Ni Ni B B Ni Ni Ni Ni B B Ni Ni Ni Ni Ni Ni Ni Ni B B Ni Ni Ni Ni B B Ni Ni Ni Ni Nb Nb As As Nb Nb As As Nb Nb As As Nb Nb As As Nb Nb As As Nb Nb As As Nb Nb As As Nb Nb As As Nb Nb As As Nb Nb As As Nb Nb As As Nb Nb As As Nb Nb As As Nb Nb As As Nb Nb As As", "substrate_atoms": 128, "positions_from_the_learned_potential_A": [[0.06, 1.82, 7.22], [2.51, 5.74, 7.22], [4.34, 7.35, 7.37], [-1.77, 11.27, 7.37], [-3.21, 9.95, 7.67], [0.63, 6.03, 7.67], [1.58, 7.86, 7.91], [0.99, 3.94, 7.91], [-1.72, 9.19, 8.7], [-0.85, 13.11, 8.7], [3.16, 7.02, 8.93], [-0.59, 10.94, 8.93], [0.94, 1.86, 9.41], [1.63, 5.78, 9.41], [-0.16, 15.33, 9.74], [-2.41, 11.4, 9.74], [0.15, 4.09, 10.58], [-2.72, 8.01, 10.58], [-0.95, 9.74, 10.92], [3.52, 5.82, 10.93], [1.97, 4.58, 11.27], [-4.54, 8.5, 11.27], [-3.49, 10.2, 11.63], [0.92, 6.28, 11.63], [-1.64, 11.61, 12.29], [4.21, 7.69, 12.29], [-1.96, 9.4, 12.63], [-0.6, 13.32, 12.63], [0.93, 4.23, 12.97], [-3.5, 8.15, 12.97], [-0.14, 9.86, 13.32], [2.71, 5.93, 13.32], [0.14, 6.51, 14.19], [-2.71, 10.43, 14.19], [-0.93, 12.13, 14.54], [-1.64, 8.21, 14.54], [1.96, 6.96, 14.88], [0.6, 3.04, 14.88], [1.64, 4.75, 15.22], [-4.21, 8.67, 15.22], [3.5, 6.15, 15.87], [-0.93, 10.09, 15.88], [-1.96, 11.78, 16.24], [-0.6, 7.86, 16.24], [0.94, 6.61, 16.55], [1.61, 2.69, 16.58], [-0.14, 12.27, 16.95], [-2.42, 8.33, 16.95], [0.13, 1.05, 17.83], [2.4, 4.95, 17.8], [4.19, 6.66, 18.07], [-1.69, 10.57, 18.11], [-3.18, 9.31, 18.53], [0.6, 5.39, 18.61], [1.75, 7.16, 18.7], [0.91, 3.22, 18.84], [-1.57, 8.48, 19.57], [-0.96, 12.38, 19.56], [3.14, 6.31, 19.72], [-0.59, 10.35, 19.7], [-4.32, 8.98, 20.25], [1.78, 5.02, 20.24], [-0.18, 14.5, 20.32], [-2.4, 10.52, 20.45], [0.06, 9.66, 7.22], [-2.63, 5.74, 7.22], [-0.8, 7.35, 7.37], [-1.77, 3.43, 7.37], [1.93, 9.95, 7.67], [0.63, 13.87, 7.67], [-3.56, 7.86, 7.91], [0.99, 11.78, 7.91], [3.42, 9.19, 8.7], [-0.85, 5.27, 8.7], [-1.98, 7.02, 8.93], [-0.59, 3.1, 8.93], [0.94, 9.7, 9.41], [-3.51, 5.78, 9.41], [-0.16, 7.48, 9.74], [2.73, 11.4, 9.74], [0.15, 11.93, 10.58], [2.42, 8.01, 10.58], [-0.95, 1.9, 10.92], [-1.62, 5.82, 10.93], [1.97, 12.42, 11.27], [0.6, 8.5, 11.27], [1.65, 10.2, 11.63], [0.92, 14.12, 11.63], [-1.64, 3.77, 12.29], [-0.93, 7.69, 12.29], [3.17, 9.4, 12.63], [-0.6, 5.48, 12.63], [0.93, 12.07, 12.97], [1.64, 8.15, 12.97], [-0.14, 2.01, 13.32], [-2.43, 5.93, 13.32], [0.14, 14.35, 14.19], [2.43, 10.43, 14.19], [-0.93, 4.29, 14.54], [3.5, 8.21, 14.54], [-3.17, 6.96, 14.88], [0.6, 10.89, 14.88], [1.64, 12.59, 15.22], [0.93, 8.67, 15.22], [-1.65, 6.16, 15.88], [-0.92, 2.26, 15.92], [-1.96, 3.99, 16.28], [4.55, 7.87, 16.24], [-4.19, 6.62, 16.58], [1.65, 10.55, 16.57], [-0.13, 4.43, 16.97], [2.73, 8.36, 16.88], [0.16, 8.92, 17.77], [-2.7, 5.02, 17.86], [-0.89, 6.64, 18.1], [-1.67, 2.82, 18.17], [1.99, 9.36, 18.44], [0.6, 13.27, 18.61], [-3.46, 7.15, 18.84], [0.98, 11.15, 18.82], [3.48, 8.57, 19.62], [-0.87, 4.63, 19.85], [-1.88, 6.4, 19.8], [-0.61, 2.48, 19.75], [0.87, 9.15, 20.09], [-3.36, 5.19, 20.35], [0.1, 6.8, 20.26], [2.7, 10.73, 20.57], [4.27, 8.58, 32.8], [-2.59, 5.06, 32.51], [2.55, 10.49, 33.1], [2.56, 6.86, 32.07], [-0.87, 2.85, 30.93], [4.27, 7.41, 30.11], [-2.59, 4.74, 30.05], [2.55, 9.31, 29.45], [-0.87, 5.21, 28.15], [-0.87, 1.86, 27.5], [4.26, 7.09, 27.5], [2.55, 11.58, 26.84], [2.54, 7.51, 25.56], [-0.88, 4.15, 24.86], [-0.88, 1.55, 24.93], [-0.87, 13.9, 24.29], [2.52, 9.84, 23.04], [2.65, 6.54, 22.25], [-0.85, 3.78, 22.17], [4.29, 8.41, 21.82], [-2.59, 8.58, 32.8], [0.84, 5.06, 32.51], [0.84, 2.64, 33.1], [-4.3, 6.86, 32.07], [-2.59, 10.69, 30.93], [-2.59, 7.41, 30.11], [0.84, 4.74, 30.05], [0.84, 1.47, 29.45], [2.55, 5.21, 28.15], [-2.58, 9.71, 27.5], [-2.59, 7.09, 27.5], [0.84, 3.74, 26.84], [-4.29, 7.55, 25.58], [2.56, 4.19, 24.88], [-2.54, 9.41, 24.92], [-2.59, 6.01, 24.39], [0.88, 2.03, 23.03], [-4.23, 6.59, 22.48], [2.49, 3.96, 22.29], [-2.54, 8.42, 21.75], [0.84, 8.58, 32.8], [-0.87, 12.9, 32.51], [-0.87, 10.49, 33.1], [-0.87, 6.86, 32.07], [0.84, 10.69, 30.93], [0.84, 7.41, 30.11], [-0.88, 12.58, 30.05], [-0.87, 9.31, 29.45], [0.84, 13.06, 28.15], [0.84, 9.71, 27.5], [0.84, 7.09, 27.5], [-0.87, 11.58, 26.84], [-0.87, 7.52, 25.59], [0.84, 12.0, 24.87], [0.81, 9.4, 24.95], [0.82, 6.03, 24.23], [-0.85, 9.96, 22.95], [-1.05, 6.36, 22.35], [0.9, 11.76, 22.19], [0.75, 8.17, 22.07]], "relaxed_positions_A": [[0.06, 1.82, 7.22], [2.51, 5.74, 7.22], [4.34, 7.35, 7.37], [-1.77, 11.27, 7.37], [-3.21, 9.95, 7.67], [0.63, 6.03, 7.67], [1.58, 7.86, 7.91], [0.99, 3.94, 7.91], [-1.72, 9.19, 8.7], [-0.85, 13.11, 8.7], [3.16, 7.02, 8.93], [-0.59, 10.94, 8.93], [0.94, 1.86, 9.41], [1.63, 5.78, 9.41], [-0.16, 15.33, 9.74], [-2.41, 11.4, 9.74], [0.15, 4.09, 10.58], [-2.72, 8.01, 10.58], [-0.95, 9.74, 10.92], [3.52, 5.82, 10.93], [1.97, 4.58, 11.27], [-4.54, 8.5, 11.27], [-3.49, 10.2, 11.63], [0.92, 6.28, 11.63], [-1.64, 11.61, 12.29], [4.21, 7.69, 12.29], [-1.96, 9.4, 12.63], [-0.6, 13.32, 12.63], [0.93, 4.23, 12.97], [-3.5, 8.15, 12.97], [-0.14, 9.86, 13.32], [2.71, 5.93, 13.32], [0.14, 6.51, 14.19], [-2.71, 10.43, 14.19], [-0.93, 12.13, 14.54], [-1.64, 8.21, 14.54], [1.96, 6.96, 14.88], [0.6, 3.04, 14.88], [1.64, 4.75, 15.22], [-4.21, 8.67, 15.22], [3.49, 6.15, 15.87], [-0.92, 10.08, 15.88], [-1.97, 11.77, 16.24], [-0.61, 7.86, 16.24], [0.93, 6.61, 16.56], [1.62, 2.68, 16.57], [-0.14, 12.26, 16.95], [-2.43, 8.33, 16.95], [0.12, 1.04, 17.84], [2.42, 4.95, 17.8], [4.21, 6.66, 18.06], [-1.7, 10.56, 18.1], [-3.18, 9.29, 18.56], [0.61, 5.38, 18.59], [1.76, 7.16, 18.7], [0.9, 3.2, 18.83], [-1.57, 8.45, 19.61], [-0.96, 12.36, 19.56], [3.14, 6.29, 19.72], [-0.59, 10.31, 19.7], [-4.35, 8.95, 20.26], [1.79, 4.99, 20.24], [-0.17, 14.47, 20.29], [-2.42, 10.5, 20.45], [0.06, 9.66, 7.22], [-2.63, 5.74, 7.22], [-0.8, 7.35, 7.37], [-1.77, 3.43, 7.37], [1.93, 9.95, 7.67], [0.63, 13.87, 7.67], [-3.56, 7.86, 7.91], [0.99, 11.78, 7.91], [3.42, 9.19, 8.7], [-0.85, 5.27, 8.7], [-1.98, 7.02, 8.93], [-0.59, 3.1, 8.93], [0.94, 9.7, 9.41], [-3.51, 5.78, 9.41], [-0.16, 7.48, 9.74], [2.73, 11.4, 9.74], [0.15, 11.93, 10.58], [2.42, 8.01, 10.58], [-0.95, 1.9, 10.92], [-1.62, 5.82, 10.93], [1.97, 12.42, 11.27], [0.6, 8.5, 11.27], [1.65, 10.2, 11.63], [0.92, 14.12, 11.63], [-1.64, 3.77, 12.29], [-0.93, 7.69, 12.29], [3.17, 9.4, 12.63], [-0.6, 5.48, 12.63], [0.93, 12.07, 12.97], [1.64, 8.15, 12.97], [-0.14, 2.01, 13.32], [-2.43, 5.93, 13.32], [0.14, 14.35, 14.19], [2.43, 10.43, 14.19], [-0.93, 4.29, 14.54], [3.5, 8.21, 14.54], [-3.17, 6.96, 14.88], [0.6, 10.89, 14.88], [1.64, 12.59, 15.22], [0.93, 8.67, 15.22], [-1.66, 6.16, 15.89], [-0.91, 2.26, 15.92], [-1.96, 3.98, 16.27], [4.55, 7.86, 16.24], [-4.18, 6.61, 16.59], [1.66, 10.54, 16.57], [-0.13, 4.43, 16.96], [2.73, 8.35, 16.88], [0.14, 8.91, 17.78], [-2.68, 5.0, 17.88], [-0.89, 6.64, 18.1], [-1.67, 2.81, 18.18], [1.99, 9.34, 18.45], [0.6, 13.25, 18.6], [-3.44, 7.13, 18.84], [0.98, 11.13, 18.82], [3.47, 8.55, 19.68], [-0.85, 4.6, 19.86], [-1.87, 6.36, 19.81], [-0.61, 2.45, 19.76], [0.87, 9.11, 20.1], [-3.36, 5.16, 20.36], [0.12, 6.78, 20.24], [2.68, 10.74, 20.59], [4.26, 8.6, 32.85], [-2.59, 5.08, 32.55], [2.55, 10.51, 33.15], [2.55, 6.88, 32.11], [-0.88, 2.87, 30.97], [4.26, 7.43, 30.16], [-2.6, 4.76, 30.09], [2.55, 9.33, 29.5], [-0.88, 5.24, 28.2], [-0.88, 1.88, 27.54], [4.26, 7.11, 27.54], [2.55, 11.6, 26.89], [2.53, 7.52, 25.59], [-0.89, 4.14, 24.9], [-0.88, 1.55, 24.97], [-0.88, 13.89, 24.3], [2.51, 9.83, 23.08], [2.64, 6.51, 22.24], [-0.86, 3.77, 22.19], [4.3, 8.37, 21.88], [-2.59, 8.6, 32.85], [0.83, 5.08, 32.55], [0.84, 2.66, 33.15], [-4.3, 6.88, 32.11], [-2.59, 10.71, 30.97], [-2.59, 7.43, 30.16], [0.83, 4.76, 30.09], [0.83, 1.49, 29.5], [2.55, 5.24, 28.2], [-2.59, 9.73, 27.54], [-2.59, 7.11, 27.54], [0.84, 3.76, 26.89], [-4.3, 7.54, 25.61], [2.56, 4.18, 24.91], [-2.55, 9.41, 24.96], [-2.58, 6.02, 24.37], [0.86, 2.03, 23.06], [-4.26, 6.55, 22.46], [2.49, 3.93, 22.3], [-2.58, 8.4, 21.79], [0.83, 8.6, 32.85], [-0.88, 12.92, 32.55], [-0.88, 10.51, 33.15], [-0.88, 6.88, 32.11], [0.83, 10.71, 30.97], [0.83, 7.43, 30.16], [-0.88, 12.6, 30.09], [-0.88, 9.33, 29.5], [0.83, 13.08, 28.2], [0.84, 9.73, 27.54], [0.83, 7.11, 27.54], [-0.88, 11.6, 26.89], [-0.87, 7.51, 25.61], [0.84, 12.01, 24.91], [0.81, 9.41, 24.97], [0.81, 6.01, 24.25], [-0.86, 9.93, 22.97], [-1.04, 6.35, 22.33], [0.9, 11.72, 22.23], [0.76, 8.14, 22.1]], "largest_force_eV_per_A": 0.011}, "run_times": ["structure search with the learned potential PET-MAD and D3 (188 atoms): 470 s on 16 vCPUs (AMD EPYC).", "r²SCAN+rVV10 relaxation of a slab in our DFT code, 7 runs (60 to 188 atoms): 89 to 782 s each on 16 vCPUs (Intel Xeon).", "r²SCAN+rVV10 single point of a slab in our DFT code, 7 runs (60 to 188 atoms): 94 to 1,568 s each on 16 vCPUs (Intel Xeon)."]}